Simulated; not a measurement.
{"formula": "MgCo2Al9", "space_group": "P6/mmm", "property": "electric field gradients and quadrupole couplings", "method": {"name": "r²SCAN", "program": "dft", "known_error": "In our tests on 74 crystals, 83 quadrupole couplings of various elements lay typically 10% from the measured ones, and within 25% four times in five, though small ones can be far off."}, "notes": ["The gradients are for atoms at rest. Vzz is the tensor's principal value of largest size. A coupling is the size of eQVzz/h, for the isotope's tabulated quadrupole moment Q (Stone, IAEA, INDC(NDS)-0833, 2021). A site's number counts its element's sites in the structure's order.", "The remaining notes are on the crystal's structure and ground state.", "r²SCAN puts the magnetic metals Cr, Fe and Co too low in energy beside many of their compounds, so one that has been made can seem unstable, most of all where that element is among its competing phases."], "caution": "Some of these results are doubtful; see the notes after them.", "structure": {"cell": {"a": 7.895, "c": 3.695}, "sites": [["Mg", "1a", 0, 0, 0], ["Co", "2c", "1/3", "2/3", 0], ["Al", "3f", 0.5, 0, 0], ["Al", "6m", 0.2094, 0.4188, 0.5]], "relaxed_in": "r²SCAN", "starting_structure": "a guess, made by putting other elements into another crystal's structure, and relaxing or resizing it with learned potentials"}, "values": {"sites": {"Mg": {"Vzz_1e21_V_per_m2": -0.13, "asymmetry": 0.0, "isotope": "25Mg", "quadrupole_coupling_size_MHz": 0.621, "highest_NQR_line_MHz": 0.186}, "Co": {"Vzz_1e21_V_per_m2": 0.62, "asymmetry": 0.0, "isotope": "59Co", "quadrupole_coupling_size_MHz": 6.3, "highest_NQR_line_MHz": 1.35}, "Al1": {"Vzz_1e21_V_per_m2": -5.88, "asymmetry": 0.36, "Vzz_axis": "at right angles to c (towards a neighbouring Co)", "isotope": "27Al", "quadrupole_coupling_size_MHz": 20.8, "highest_NQR_line_MHz": 6.11}, "Al2": {"Vzz_1e21_V_per_m2": 0.62, "asymmetry": 0.7, "Vzz_axis": "at right angles to c", "isotope": "27Al", "quadrupole_coupling_size_MHz": 2.21, "highest_NQR_line_MHz": 0.615}}}, "ground_state": {"method": "r²SCAN", "program": "dft", "energy_above_hull_meV_per_atom": 55, "magnetic_order": "none"}, "notes_on_the_results": {"notes": ["By Löwdin's projections, Al1's p orbital along the axis of Vzz holds 0.89 electrons, and the two across it 0.65 each on average; Al2's p orbital along the axis of Vzz holds 0.81 electrons, and the two across it 0.73 each on average. These counts move charge from anions to cations, so they compare only between sites with like neighbours, and to about 0.03 electron. In our tests such counts followed large changes of a gradient, but not always those of about 10%.", "At Mg and Co, a coarser mesh of k-points may change the gradient by up to a quarter, or by 0.04 × 10²¹ V/m² where it is small."]}, "run_times": {"this_property": ["r²SCAN single point with electric field gradients (12 atoms, 1,088 k-points): 6 s on 16 vCPUs (AMD EPYC).", "r²SCAN single point with electric field gradients (12 atoms, 637 k-points): 14 s on 4 vCPUs (AMD EPYC).", "r²SCAN single point (12 atoms, 686 k-points): 18 s on 4 vCPUs (AMD EPYC).", "Together these used 3.7 vCPU-minutes."]}}